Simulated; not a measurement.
{"formula": "AmOI", "space_group": "P4/nmm", "property": "optical response and colour of a metal", "method": {"name": "r²SCAN+rVV10", "program": "dft", "known_error": "In our tests on 21 metals, its reflectance near 633 nm missed the measured one by 4 percentage points in the median, but by 19 to 28 in copper, TiN and AuAl₂, and in an earlier test by 38 in VN."}, "notes": ["The spectrum is that of independent particles, without local fields or spin–orbit coupling. The free electrons' damping isn't calculated, but taken as 0.1 eV. The transitions between bands are smeared by 0.1 eV, and their lifetimes, which would smooth peaks and dips, are left out.", "A reflectance is a flat surface's at normal incidence, and the colour is that of its mirror reflection in daylight. They and ε are means over polarisations. The film is free-standing and has that mean ε, and the sunlight is AM1.5G. The sphere is far smaller than the wavelength, and a value for a range is a mean over photon energy.", "These are the figures of the magnetic order that is given, and can change much with that order. The plasma energy and colour can be far off if the moments are false. Correlation, which makes the electrons of a narrow f band heavier, is left out, so the real plasma energies are probably lower. Local fields would change ε most for light polarised perpendicular to its layers. r²SCAN+rVV10 misplaces the f levels of Am, so the transitions from or to them are unreliable.", "The lowest plasmon is taken as the first energy at which ε₁ rises through zero with an ε₂ under 2, or under 5 if that zero is sharp. The strongest peak of energy loss can lie far higher. Over 8 eV ε₁ often grazes zero, so the plasmon can be many eV wide, and another zero could have counted. Its energy hasn't been tested against measurement.", "The remaining notes are on the crystal's structure and ground state.", "Nearly all the compounds of Am from which the hull is built are copies of like elements' compounds, so a missing competing phase is likelier than usual.", "A partly filled 5f shell has several states in r²SCAN, and a calculation can end in one that is up to 0.1 eV per atom above the lowest, with another gap and another ranking of the magnetic orders. In our tests against measurement, r²SCAN bound trivalent americium too weakly, by about 0.8 eV for each Am atom, and tetravalent by 0.4. So it can make americium divalent where it really isn't.", "The ground state's moments on americium are the spins alone, without the orbital moments that spin–orbit coupling brings. In trivalent americium, the usual kind, the orbital moment cancels the spin, so americium may really have no moment.", "r²SCAN+rVV10 can give a metal moments that are too large, or that the real one lacks, and can choose the wrong order."], "caution": "The crystal's structure or ground state is in some doubt; see the notes after the results.", "values": {"unscreened_plasma_energy_of_free_electrons_eV": 0.5, "least_unscreened_plasma_energy_over_polarisations_eV": 0.07, "polarisation_of_plasmon_and_onset": "across c", "lowest_plasmon_eV": 15.24, "interband_onset_eV": null, "reflectance_percent": {"450 nm": 17, "550 nm": 15, "633 nm": 15, "650 nm": 15}, "permittivity_at_633_nm": {"ε1": 4.9, "ε2": 0.81}, "interband_ε2": {"0.5 eV": 5.2, "0.75 eV": 5.8, "1 eV": 2.7, "1.25 eV": 1.2, "1.5 eV": 0.57, "2 eV": 0.8, "3 eV": 0.14, "5 eV": 5.3}, "colour_CIELAB": {"L*": 45, "a*": 1, "b*": -4, "C*": 4}, "sunlight_absorbed_by_an_opaque_piece_percent": 84, "daylight_through_a_10_nm_film_percent": 90, "width_of_hyperbolic_range_eV": 0.0, "absorption_of_a_small_sphere_in_water_um2_per_um3": {"400 to 700 nm": 1.4, "700 to 1350 nm": 3.3}, "mean_interband_ε2_from_800_to_2500_nm": 3.0}, "structure": {"origin_choice": 2, "cell": {"a": 3.998, "c": 9.257}, "sites": [["Am", "2c", 0.25, 0.25, 0.1282], ["O", "2a", 0.75, 0.25, 0], ["I", "2c", 0.25, 0.25, 0.6696]], "relaxed_in": "r²SCAN+rVV10", "starting_structure": "a guess, made by putting other elements into another crystal's structure, with its cell estimated from like compounds, by learned potentials and a fit to DFT's volumes"}, "ground_state": {"method": "r²SCAN+rVV10", "program": "dft", "energy_above_hull_meV_per_atom": 0, "magnetic_order": "ferromagnetic", "kind_of_order_is_decided_in_this_method": false}, "notes_on_the_results": {"notes": ["The free electrons' plasma energy is 0.50 eV (0.6 across c and 0.1 along c). The plasmon is given for light polarised across c, where the crystal conducts best. That polarisation's ε₁ first rises through zero at 0.34 eV, but with an ε₂ of 12 that is too damped to count as a plasmon. The lowest zero that is sharp, or has little loss, is the plasmon at 15.24 eV.", "Up to 8 eV, the mean ε₂ of the transitions between bands has local peaks of 0.81 at 2.0 eV and 6.1 at 5.5 eV. For light polarised across c, the ε₂ of the transitions between bands is already over 1 at 0.3 eV, the lowest energy that is looked at, so no onset is given. But it falls under 1 higher up. Counting only energies below 5 eV, it stays there longest from 1.48 eV, and that stretch ends at 3.43 eV. A clear window, in which it stays under 1 just above the plasmon, is looked for only where the plasmon lies under 5 eV.", "Between 0.5 and 5 eV, a small sphere of it in water absorbs with its most prominent peak at 0.92 eV, where its cross-section for each volume is 7.4 μm² per μm³ and ε is 1.8 + 4.0i for the polarisation that absorbs most. By 5 eV that cross-section has risen further, to 17. The sphere's plasmon needs ε₁ near −3.5 and a small ε₂.", "The remaining notes are on the crystal's structure and ground state.", "The magnetic order is undecided, since the lowest states are too close to rank with confidence.", "r²SCAN puts the filled 5f levels of americium too high and the empty ones too low, which can close a gap, and then makes its magnetic order unreliable. Such salts are usually insulators, so the real crystal may well have a gap.", "Spin–orbit coupling takes the ground state's density of states at the Fermi level from 0.30 to 0.98 per eV per atom. So large a change may come from a sharp peak, and is then unreliable."]}, "run_times": {"this_property": ["r²SCAN+rVV10 single point with independent-particle optics (6 atoms, 648 k-points, 66 empty bands, k·p interpolation between the k-points, spin-polarised): 39 min on 4 vCPUs (Intel Xeon)."]}}